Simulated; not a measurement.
{"formula": "Co3Al2Si3O12", "space_group": "Ia-3d", "property": "dielectric response", "method": {"name": "r²SCAN+U (U = 2.3 eV on Co) finite displacements for the vibrations and the Born charges, by forces and Berry phases, and HSE06 perturbation theory for the electronic permittivity, at 0 K, in its magnetic order", "program": "dft", "known_error": "In our tests of this method on magnetic insulators in which HSE06 gave a value, most of them with a U, the electronic permittivity was typically 5% from the measured one (12 crystals, whose mean errors reached 10%), and the static one typically 7% (15, many measured at room temperature, whose mean errors reached 21%)."}, "notes": ["Perturbation theory here doesn't take r²SCAN with spin, so the electronic permittivity is HSE06's, on the same structure.", "The indices and the reflectance, at normal incidence, hold well below the gap and above the vibrations, and the polarisability is by Clausius and Mossotti's relation.", "Tensors have x along a and y in the plane of a and b, and a Born tensor is that of the atom at its site's listed position, with a row for each direction of the field.", "The listed frequencies are harmonic, at Γ and transverse, with each degenerate set given once. Stability away from Γ wasn't calculated.", "The remaining notes are on the crystal's structure and ground state.", "In our tests on oxides, the gap in r²SCAN with a U missed measured ones by 0.5 eV on average, and was about as often too wide as too narrow.", "r²SCAN+U can choose the wrong magnetic order, or give one to a crystal that really has none."], "structure": {"cell": {"a": 11.456}, "sites": [["Co", "24c", 0.125, 0, 0.25], ["Al", "16a", 0, 0, 0], ["Si", "24d", 0.375, 0, 0.25], ["O", "96h", 0.0339, 0.0514, 0.6528]], "relaxed_in": "r²SCAN+U (U = 2.3 eV on Co)", "starting_structure": "a measured one from the Crystallography Open Database"}, "values": {"static_permittivity": 17.3, "electronic_permittivity": 3.39, "ionic_permittivity": 13.9, "refractive_index": 1.84, "principal_refractive_indices": [1.841, 1.841, 1.841], "birefringence": 0.0, "reflectance_below_the_gap": 0.088, "electronic_polarisability_Å3_per_formula_unit": 19.9, "static_permittivity_tensor": [[17.3, 0, 0], [0, 17.3, 0], [0, 0, 17.3]], "electronic_permittivity_tensor": [[3.39, 0, 0], [0, 3.39, 0], [0, 0, 3.39]], "born_charges_e": [{"site": "Co", "mean": 2.49, "tensor": [[2.7, 0, 0], [0, 2.39, 0.11], [0, 0.11, 2.39]]}, {"site": "Al", "mean": 3.12, "tensor": [[3.12, -0.08, 0.05], [0.05, 3.12, -0.08], [-0.08, 0.05, 3.12]]}, {"site": "Si", "mean": 3.25, "tensor": [[3.68, 0, 0], [0, 3.04, 0.12], [0, -0.12, 3.04]]}, {"site": "O", "mean": -1.96, "tensor": [[-1.97, 0.07, -0.25], [0.13, -1.78, 0.23], [-0.22, 0.15, -2.13]]}], "infrared_active_frequencies_cm-1": [85, 109, 149, 183, 231, 298, 335, 373, 414, 448, 466, 533, 573, 631, 873, 898, 960], "permittivity_that_each_adds": [5.31, 2.72, 0.15, 1.17, 0.31, 0.56, 0.28, 0.75, 0.0, 1.16, 0.45, 0.03, 0.21, 0.01, 0.44, 0.14, 0.18], "other_optical_frequencies_cm-1": [87, 92, 100, 112, 134, 141, 151, 159, 167, 185, 188, 206, 216, 216, 218, 221, 226, 262, 267, 273, 287, 298, 298, 312, 315, 322, 330, 341, 344, 349, 349, 371, 371, 373, 373, 375, 377, 385, 406, 423, 425, 446, 455, 464, 484, 486, 487, 489, 497, 500, 513, 523, 545, 552, 555, 557, 584, 586, 620, 626, 629, 632, 694, 857, 859, 870, 871, 876, 894, 900, 903, 909, 916, 933, 935, 940, 954, 1011, 1039, 1039], "highest_polar_longitudinal_frequency_cm-1": 1036}, "ground_state": {"method": "r²SCAN+U", "program": "dft", "energy_above_hull_meV_per_atom": 13, "magnetic_order": "antiferromagnetic"}, "notes_on_the_results": {"notes": ["Of the 13.9 that the ions add to the mean permittivity, 5.31 comes from the vibration at 85 cm⁻¹ (kinetic energy 83% Co), 2.72 from that at 109 cm⁻¹ (83% Co and 10% O) and 1.17 from that at 183 cm⁻¹ (61% Co and 24% O). The polar vibrations' mean frequency, weighted by what each adds and taken over inverse squares, is 116 cm⁻¹.", "The lowest optical vibration's kinetic energy is 83% Co, and the highest one's 58% O and 41% Si.", "The structure's symmetry forbids piezoelectricity.", "For comparison, the crystal was relaxed again and calculated wholly in PBEsol, with a U of 3.32 eV on Co. Its volume there is 0.2% smaller. Its gap on the k-mesh is then 3.01 eV. That gives a mean electronic permittivity of 3.92 and a static one of 21.1, with the lowest vibration at 75 cm⁻¹. That relaxation, and any run in PBEsol with phonons or Berry phases, count in this record's times, but not in its values."]}, "run_times": {"this_property": ["r²SCAN+U finite-difference Γ-point phonons with their ground state (80 atoms, 3×3×3 k-mesh, spin-polarised): 61 s on one H100 GPU.", "r²SCAN+U single point with Berry-phase polarisation, 10 runs (80 atoms, 3×3×3 k-mesh, spin-polarised): 33 s to 1.9 min each on 16 vCPUs, summing to 15 min.", "r²SCAN+U single point with Berry-phase polarisation, 2 runs (80 atoms, 3×3×3 k-mesh, spin-polarised): 4.0 to 4.8 min each on 4 vCPUs (Intel Xeon 6975P-C).", "HSE06 single point (80 atoms, 2×2×2 k-mesh, spin-polarised): 14 min on 16 vCPUs (AMD EPYC).", "HSE06 DFPT permittivity and Born charges with their ground state (80 atoms, 2×2×2 k-mesh, further k-points of its own for the field's response, spin-polarised): 9.8 min on 32 vCPUs (AMD EPYC).", "PBEsol+U single point, 2 runs (80 atoms, 3×3×3 k-mesh, spin-polarised): 55 to 59 s each on 4 vCPUs (Intel Xeon).", "PBEsol+U single point (80 atoms, 4×4×4 k-mesh, spin-polarised): 20 s on 16 vCPUs (AMD EPYC).", "PBEsol+U search for the lowest filling of the orbitals (80 atoms, 2×2×2 k-mesh, spin-polarised, light settings): 77 s on 16 vCPUs (AMD EPYC).", "PBEsol+U relaxation (80 atoms, 3×3×3 k-mesh, spin-polarised, 6 steps): 7 s on one H100 GPU.", "PBEsol+U single point with band energies (80 atoms, 4×4×4 k-mesh, bands at 23 k-points, spin-polarised): 67 s on 16 vCPUs (AMD EPYC).", "PBEsol+U single point with band energies, 2 runs (80 atoms, 4×4×4 k-mesh, spin-polarised): 3.1 min (bands at 11 k-points) and 4.6 min (bands at 23 k-points) on 4 vCPUs (Intel Xeon 6975P-C).", "PBEsol+U DFPT Γ-point phonons, permittivity and Born charges with their ground state (80 atoms, 3×3×3 k-mesh, further k-points of its own for the field's response, spin-polarised): 11 min on 16 vCPUs (AMD EPYC).", "Together these used 18 vCPU-hours and 68 s of an H100."]}}